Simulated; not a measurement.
{"material": "amorphous Si₇₀Ca₂₄B₆ oxynitride with 16% N", "nominal_atomic_percent": {"B": 2.31, "Ca": 9.22, "N": 9.85, "O": 51.72, "Si": 26.9}, "how_its_cells_were_made": "The learned potential PET-MAD-S 1.6 cooled 6 melts of about 99 atoms (starting temperature 4000 to 4300 K) at 110 to 120 K/ps, with its pressure corrected to DFT's, to 45% of their starting temperature, and then to 300 K in a few ps. VASP, in r²SCAN+rVV10 without spin, then relaxed each glass's atoms and volume at 0 K. Springs kept the hot anions from pairing. So fast a quench leaves more disorder than a real glass has, and the composition may really crystallise or unmix.", "caution": "Some of these results are doubtful; see the notes after them.", "cell": "Number 1 of 6. One cell's values scatter about the glass's.", "atoms_in_the_cell": {"B": 2, "Ca": 9, "N": 10, "O": 51, "Si": 27}, "structure": {"method": "A learned potential's quench, last relaxed in r²SCAN+rVV10 by our DFT code.", "cubic_cell_side_angstrom": 11.272, "positions_angstrom": {"B": [[0.26, 1.55, 6.8], [8.04, 0.27, 10.69]], "Ca": [[10.71, 10.33, 5.41], [0.57, 6.41, 3.4], [9.64, 9.4, 8.84], [6.57, 8.05, 2.63], [11.07, 2.45, 2.91], [7.6, 7.49, 10.94], [5.56, 2.39, 5.61], [0.04, 6.57, 10.82], [6.16, 10.18, 8.32]], "N": [[2.79, 0.11, 2.49], [2.6, 3.0, 2.16], [1.92, 5.23, 0.19], [3.65, 9.75, 0.3], [1.99, 7.18, 7.28], [5.45, 10.35, 1.93], [3.7, 5.29, 9.17], [0.21, 0.31, 7.32], [7.18, 9.92, 4.1], [0.26, 2.73, 6.2]], "O": [[2.48, 0.54, 8.85], [4.26, 3.54, 4.4], [11.0, 6.77, 5.83], [5.02, 0.27, 6.85], [0.4, 0.62, 4.04], [6.78, 8.48, 6.42], [6.25, 6.19, 7.82], [6.96, 3.15, 0.91], [7.04, 5.91, 1.14], [10.92, 7.61, 1.78], [2.73, 1.26, 0.0], [7.92, 10.87, 9.57], [0.34, 5.01, 7.75], [7.28, 4.19, 3.22], [4.22, 7.01, 11.17], [8.35, 8.65, 1.53], [5.14, 0.39, 4.31], [4.81, 1.66, 1.38], [3.55, 8.72, 2.91], [4.87, 0.15, 10.06], [5.86, 9.12, 10.68], [9.09, 8.25, 4.93], [3.89, 8.66, 8.98], [7.03, 1.15, 2.74], [0.14, 1.45, 1.05], [0.05, 11.15, 10.02], [6.68, 4.56, 5.76], [4.98, 3.8, 7.39], [9.0, 5.54, 4.62], [6.8, 0.48, 0.22], [4.96, 4.49, 2.01], [2.5, 7.24, 4.72], [1.59, 9.68, 4.32], [4.35, 6.06, 6.1], [7.62, 8.22, 8.82], [9.78, 8.22, 10.79], [9.14, 0.79, 0.0], [2.42, 3.3, 7.73], [8.73, 10.21, 6.5], [2.8, 0.49, 5.24], [10.58, 10.18, 1.12], [4.17, 2.52, 9.45], [0.26, 4.52, 2.23], [10.81, 7.41, 8.48], [2.65, 5.31, 2.85], [8.61, 6.62, 6.95], [1.9, 4.96, 5.74], [6.62, 6.64, 4.23], [1.38, 9.5, 8.52], [2.01, 7.33, 9.98], [3.98, 9.43, 5.44]], "Si": [[6.56, 4.54, 1.76], [0.34, 6.6, 7.41], [7.87, 9.32, 5.46], [1.77, 4.47, 1.63], [5.37, 10.56, 0.16], [2.32, 8.19, 8.62], [2.94, 8.75, 4.41], [4.24, 11.06, 5.57], [7.36, 5.28, 4.41], [3.74, 3.8, 8.55], [3.14, 1.55, 1.53], [9.9, 8.69, 1.09], [6.42, 1.71, 1.34], [1.21, 3.92, 6.85], [3.75, 4.07, 3.02], [5.54, 5.2, 6.77], [3.03, 5.99, 10.49], [2.77, 6.3, 6.05], [7.3, 7.37, 7.52], [3.55, 1.12, 9.9], [9.39, 6.79, 5.56], [1.05, 11.09, 8.71], [10.71, 0.29, 0.26], [4.25, 8.51, 10.61], [3.72, 10.02, 1.95], [6.3, 11.03, 3.31], [1.87, 0.05, 3.95]]}}, "density": {"method": "The volume that VASP's r²SCAN+rVV10 gave after the learned potential's quench.", "known_error": "It was 4% from the measured density (root mean square) in 45 oxide glasses and dense films.", "g_per_cm3": 2.43}, "thermal_conductivity": {"method": "Calculated by the harmonic theory of Allen and Feldman, in r²SCAN+rVV10 without spin, by our plane-wave PAW DFT code. That relaxed the cell's atoms again at its volume, to 0.003 eV/Å, and found its force constants by perturbation theory, at 500 eV and Γ. They were interpolated to 4×4×4 wavevectors, with the long-ranged forces of the Born charges. A mode's diffusivity sums its couplings to the others by the heat flux, and we gave that sum's delta function a Gaussian's standard deviation of 1.4 meV, which is four spacings of the lower half of the modes. The modes have Bose–Einstein statistics, and the structure is frozen at every temperature. Anharmonicity, the long free paths of sound waves, any electrons' heat and a film's interfaces are left out.", "known_error": "It usually reads low, and it failed its check on films. For about 55 bulk oxide glasses at room temperature, it gave a median 0.8 of the measured value, and 0.65 to 1.1 for eight in ten. About a quarter of those were measured as diffusivities, which we multiplied by our own heat capacities. For 19 oxide and nitride films the median was 0.8 too, but that range was 0.5 to 1.6, and it predicted the changes between one laboratory's films no better than assuming none. In–Zn and In–Ga–Zn oxides read 0.45 to 0.75, and no oxide of Hf or Zr could be checked. Other temperatures are nearly unchecked, and the cold values can be much lower still, as Si₃N₄'s was at 100 K.", "at_300_k_w_per_m_k": 0.702, "along_x_y_and_z_at_300_k_w_per_m_k": [0.642, 0.794, 0.671], "by_temperature_w_per_m_k": {"100 K": 0.352, "150 K": 0.487, "200 K": 0.582, "250 K": 0.65, "300 K": 0.702, "400 K": 0.773, "500 K": 0.817, "600 K": 0.846}}, "dielectric_response": {"method": "Perturbation theory in r²SCAN+rVV10 by our DFT code, on a shifted 2×2×2 mesh, with the ions' part from the harmonic modes at Γ. One soft mode can dominate that part in a cell.", "known_error": "These weren't themselves checked against measurements. In 356 oxide cells both constants were a median 2% above those of a method in VASP, whose static constant erred by about 25% against measured oxides. That one was 1.6 to 1.8 times too high for five of nine films with much La or Zr, and only 0.4 to 0.6 of the four highest measured constants, those of Nb₂O₅, SrTa₂O₆, LaLuO₃ and a bismuth borate.", "electronic_dielectric_constant": 2.52, "static_dielectric_constant": 6.5, "mean_born_charges_e": {"B": 1.91, "Ca": 2.36, "N": -2.04, "O": -1.72, "Si": 3.08}}, "notes_on_the_results": {"caution": ["In this cell, as last relaxed in r²SCAN+rVV10 by our DFT code, boron has only two neighbours within 2 Å at 1 of 2 sites. The learned potential's fast quench often leaves such atoms, which a real glass needn't have. In r²SCAN+rVV10, cells with them typically have a harmonic mode at 1,800 to 2,100 cm⁻¹, which cells without them lack."]}, "run_times": ["r²SCAN+rVV10 relaxation, perturbation theory with a field and Allen–Feldman sums in our DFT code (99 atoms): 478 s on 16 vCPUs (AMD EPYC)."]}